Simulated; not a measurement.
{"formula": "Mg", "space_group": "P6_3/mmc", "property": "the elastic constants, and the bulk, shear and Young's moduli", "method": {"name": "small strains, starting from the crystal as relaxed in r²SCAN+D3", "program": "our DFT code", "run_in": "r²SCAN+D3", "as_run": ["Our DFT code strained the relaxed crystal, in r²SCAN+D3."], "in_general": "The cell is strained slightly along each independent direction, its atoms are relaxed, and the elastic constants are read from the stresses, in the ground state's own method and magnetic order. The moduli are Hill's means for a dense polycrystal at 0 K. They say how a perfect crystal gives at first, and nothing of when it yields or breaks. Our DFT code, VASP or ABINIT gives the forces and stresses, and our own scripts fit the constants to them. Outside our DFT code they also relax the atoms, and they correct VASP's stress for its cutoff."}, "notes": ["Our DFT code strained the relaxed crystal, in r²SCAN+D3."], "values": {"bulk_modulus_in_GPa": 42, "shear_modulus_in_GPa": 24, "Young's_modulus_in_GPa": 60}, "structure": {"cell": {"a": 3.154, "c": 5.111}, "sites": [["Mg", "2c", "1/3", "2/3", 0.25]], "relaxed_in": "r²SCAN+D3", "starting_structure": "a measured one from the Crystallography Open Database"}, "notes_on_the_results": {"notes": ["Elastic constants in GPa (atoms relaxed under strains of about 2%, x along a and y in the plane of a and b): C₁₁ = 73.2, C₁₂ = 31.2, C₁₃ = 21.6, C₃₃ = 80.8, C₄₄ = 24.4.", "A polycrystal, by Hill's mean: bulk modulus 41.8 GPa, shear modulus 24.0 GPa, Young's modulus 60.3 GPa, Poisson's ratio 0.26."]}, "run_times": {"this_calculation": ["Our DFT code, r²SCAN+D3 relaxation in a fixed cell for the elastic constants, 4 runs (2 atoms, 10,816 k-points): from 3 s (1 step) to 22 s (4 steps) on 16 vCPUs (AMD EPYC), summing to 47 s."]}}